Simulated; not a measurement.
{"material": "amorphous Bi₆₈Si₃₂ oxide", "family": "optical oxide films and glasses", "design": {"base": "Bi", "second": "Si", "second_percent": 32, "third": null, "third_percent": 0, "fourth": null, "fourth_percent": 0}, "nominal_atomic_percent": {"Bi": 25.56, "O": 62.41, "Si": 12.03}, "method": "One cell of this glass, which learned potentials quenched from the melt and DFT then relaxed. One cell's values scatter about the glass's. Springs kept the hot anions from pairing. So fast a quench leaves more disorder than a real glass has, and the composition may really crystallise or unmix. VASP then calculated the cells in r²SCAN+rVV10 at one k-point, without spin. A cell counts as relaxed if no force is over 0.15 eV/Å. A learned potential proposes how the ions follow a strain or a field, and directions in which it slides are pinned. That can leave one cell's modulus a fifth too high. The moduli are Voigt's averages, an upper bound. Neighbours are counted within 1.32 times the cation's usual distance to its three nearest anions, and their means are over the cations. The mean bond length averages each kind of bond's median. The formation energy is from the elements' crystals and molecules, whose runs had their own cutoff and k-meshes, with no correction. The electrons' responses are plain r²SCAN's. The spectrum is of independent electrons on a finer mesh, with the empty bands raised by HSE06's shift. Tauc's line is fitted where α is 30,000 to 200,000 per cm, and no gap is given where it ends well below the cells' lowest transitions. The index is at 633 nm, from ε∞ in a finite field, with that spectrum's dispersion.", "check_against_measurements": {"summary": "Against measurements on dense films and bulk glasses of oxides and oxynitrides, this method's mean error, and its root-mean-square error in a change, were: density 1% low and 5% (45 cases); Young's modulus 18% low and 21% (29 cases); index 1% high and 3% (34 cases); dielectric constant κ 3% low and 37% (76 cases); Tauc gap 13% low and 23% (31 cases, and 1 with no value). Over amorphous materials of all sorts, they were 1% high and 2% for 50 bond lengths, and 1% high and 13% for 53 coordination numbers. No formation energy or thermal conductivity was compared.", "properties": {"density": {"bar": "met", "least_change_taken_as_resolved": "12%"}, "Young's modulus": {"bar": "missed, with an error in a change of 21% (23% among films), against a bar of 11% and 64% for predicting no change", "least_change_taken_as_resolved": "26%"}, "refractive index": {"bar": "missed, with an error in a change of 4.1% among films, against a bar of 3.5% and 19% for predicting no change", "least_change_taken_as_resolved": "7%"}, "dielectric constant κ": {"bar": "missed, with an error in a change of 37% (45% among films), against a bar of 15% and 90% for predicting no change", "least_change_taken_as_resolved": "57%"}, "Tauc gap": {"bar": "missed, with an error in a change of 23%, against a bar of 9% and 39% for predicting no change", "least_change_taken_as_resolved": "26%"}, "mean bond length": {"bar": "missed, with an error in a change of 2.7% among films, against a bar of 2% and 22% for predicting no change", "least_change_taken_as_resolved": "4%"}, "mean coordination number": {"bar": "missed, with an error in a change of 13% (15% among films), against a bar of 10% and 69% for predicting no change", "least_change_taken_as_resolved": "17%"}}}, "atoms_in_the_cell": {"Bi": 24, "O": 60, "Si": 12}, "density_g_per_cm3": 7.04, "youngs_modulus_gpa": 48.412, "mean_coordination": 4.833, "mean_bond_length_angstrom": 2.11, "formation_energy_ev_per_atom": -1.954, "bulk_modulus_gpa": 43.836, "shear_modulus_gpa": 18.394, "hse06_gap_between_levels_at_gamma_ev": 3.624, "failures": ["It gave no response to a field. Its Born charges missed their sum rule by over 0.1 e an atom, as a stalled run's can, and it is left out."], "structure_from_the_learned_potential": {"cubic_cell_side_angstrom": 11.577, "positions_angstrom": {"Bi": [[10.506, 9.664, 6.903], [2.698, 1.296, 3.388], [5.809, 9.471, 2.567], [6.758, 3.959, 7.58], [11.113, 8.044, 3.234], [8.968, 3.014, 1.549], [3.23, 4.812, 8.319], [2.062, 8.109, 8.876], [8.425, 6.693, 5.06], [5.589, 4.031, 11.244], [0.706, 1.308, 6.267], [6.614, 7.538, 8.581], [7.086, 0.156, 7.802], [3.714, 7.414, 0.271], [3.675, 10.427, 6.372], [2.284, 0.874, 9.373], [10.043, 0.025, 3.934], [4.969, 6.845, 5.19], [6.156, 3.204, 3.736], [7.638, 6.858, 1.286], [4.693, 10.22, 10.215], [8.274, 10.65, 0.152], [11.538, 4.768, 4.907], [9.376, 5.814, 9.377]], "O": [[1.636, 8.613, 3.276], [6.555, 5.56, 4.748], [2.602, 8.94, 10.683], [3.247, 10.736, 3.551], [2.181, 5.496, 2.635], [8.532, 2.399, 3.704], [4.963, 3.958, 9.155], [5.657, 7.403, 2.143], [5.386, 8.347, 10.892], [4.292, 3.902, 2.922], [1.011, 3.965, 0.71], [11.097, 6.898, 4.99], [0.264, 1.262, 8.811], [7.912, 2.596, 6.208], [2.328, 2.034, 11.118], [2.879, 2.318, 7.823], [5.617, 1.365, 2.62], [9.305, 4.632, 5.07], [5.123, 3.039, 6.501], [9.686, 7.098, 11.453], [8.409, 3.563, 11.048], [3.645, 9.229, 1.56], [4.027, 9.401, 8.286], [6.09, 11.051, 0.742], [7.869, 1.146, 1.107], [3.366, 6.602, 9.524], [8.825, 6.814, 2.979], [7.984, 10.936, 4.234], [7.207, 2.263, 9.025], [0.552, 6.551, 0.896], [11.478, 8.983, 0.331], [1.994, 3.371, 4.192], [6.725, 10.509, 9.47], [6.913, 8.544, 4.654], [1.377, 10.733, 1.607], [11.215, 4.857, 2.796], [0.918, 0.61, 4.246], [7.237, 5.91, 9.81], [10.511, 0.06, 6.192], [1.771, 4.179, 9.702], [10.082, 10.703, 8.853], [9.519, 1.365, 10.074], [6.115, 10.582, 6.127], [10.592, 2.553, 5.276], [10.226, 10.931, 1.497], [3.546, 1.151, 5.479], [3.437, 5.407, 4.996], [8.406, 9.706, 6.639], [4.79, 0.576, 7.678], [3.534, 4.388, 0.1], [5.503, 1.947, 11.549], [1.794, 11.071, 7.182], [9.281, 3.724, 8.589], [7.728, 9.066, 1.457], [8.556, 6.929, 7.733], [10.492, 9.585, 4.539], [5.41, 6.351, 7.225], [0.243, 7.283, 9.887], [0.047, 11.442, 10.92], [7.15, 3.967, 1.94]], "Si": [[2.427, 9.783, 2.527], [4.124, 1.846, 6.854], [3.029, 4.533, 3.69], [10.742, 0.372, 9.606], [11.264, 7.461, 11.386], [8.649, 2.715, 9.69], [6.182, 1.086, 1.15], [2.185, 3.645, 11.173], [0.842, 5.188, 1.752], [0.022, 10.541, 0.712], [7.4, 9.936, 5.35], [9.038, 2.992, 5.14]]}}, "structure_relaxed_by_dft": {"cubic_cell_side_angstrom": 11.419, "positions_angstrom": {"Bi": [[10.201, 9.365, 6.975], [2.645, 1.214, 3.32], [5.802, 9.293, 2.498], [6.585, 4.127, 7.447], [10.849, 7.946, 3.166], [8.905, 2.93, 1.553], [3.033, 4.781, 8.096], [2.114, 8.166, 8.639], [8.261, 6.571, 5.018], [5.638, 3.857, 10.914], [0.682, 1.181, 6.256], [6.549, 7.62, 8.389], [7.063, 0.412, 7.735], [3.669, 7.213, 0.181], [3.69, 10.235, 6.083], [2.393, 0.801, 9.237], [9.886, 11.381, 3.945], [4.814, 6.732, 4.959], [6.026, 3.154, 3.691], [7.491, 6.625, 1.194], [4.707, 10.088, 10.105], [8.135, 10.426, 11.358], [11.283, 4.588, 4.879], [9.403, 5.862, 9.18]], "O": [[1.594, 8.473, 3.242], [6.379, 5.394, 4.557], [2.648, 8.915, 10.493], [3.337, 10.504, 3.557], [1.985, 5.421, 2.722], [8.331, 2.315, 3.696], [4.851, 4.005, 8.87], [5.564, 7.157, 2.1], [5.391, 8.124, 10.664], [4.097, 3.816, 2.942], [1.068, 3.841, 0.754], [10.708, 6.714, 4.902], [0.335, 1.135, 8.732], [7.736, 2.329, 6.24], [2.432, 2.012, 10.956], [2.8, 2.312, 7.699], [5.464, 1.303, 2.536], [9.017, 4.482, 5.16], [4.953, 3.155, 6.293], [9.543, 7.165, 11.172], [8.684, 3.74, 10.881], [3.663, 9.028, 1.527], [4.172, 9.297, 8.107], [6.016, 10.819, 0.724], [7.745, 1.149, 0.977], [3.32, 6.567, 9.291], [8.649, 6.762, 2.939], [7.778, 10.607, 4.006], [7.105, 2.55, 9.083], [0.45, 6.399, 0.844], [0.069, 8.9, 0.353], [1.825, 3.219, 4.181], [6.838, 10.363, 9.486], [6.578, 8.443, 4.851], [1.538, 10.66, 1.613], [10.904, 4.659, 2.726], [0.903, 0.419, 4.22], [7.191, 5.801, 9.38], [10.326, 11.403, 6.293], [1.68, 4.168, 9.595], [10.003, 10.399, 8.997], [9.36, 1.383, 9.793], [5.965, 10.8, 5.987], [10.407, 2.463, 5.229], [10.239, 10.611, 1.813], [3.597, 1.034, 5.466], [3.198, 5.291, 5.06], [8.131, 9.777, 6.633], [4.88, 0.848, 7.819], [3.594, 4.395, 0.018], [5.354, 1.79, 11.28], [1.909, 10.862, 7.128], [9.287, 3.745, 8.31], [7.582, 8.809, 1.257], [8.692, 7.275, 7.676], [10.239, 9.358, 4.609], [5.422, 6.343, 7.003], [0.308, 7.265, 9.687], [11.368, 0.036, 11.011], [7.044, 3.908, 1.844]], "Si": [[2.472, 9.589, 2.513], [4.122, 1.882, 6.795], [2.847, 4.426, 3.736], [10.616, 0.35, 9.574], [11.148, 7.433, 11.183], [8.678, 2.859, 9.512], [6.079, 1.026, 1.087], [2.223, 3.611, 11.018], [0.73, 5.063, 1.744], [0.1, 10.435, 0.853], [7.159, 9.898, 5.308], [8.824, 2.831, 5.165]]}}, "run_times": ["melt and quench on the learned potential PET-MAD-S 1.6 (with VASP's single points, to correct its pressure), 6 runs (96 to 101 atoms): 6,877 to 7,739 s each on 4 vCPUs (AMD EPYC).", "r²SCAN+rVV10 relaxation in VASP, 6 runs (96 to 101 atoms): 520 to 1,922 s each on 16 vCPUs (AMD EPYC, Intel Xeon).", "r²SCAN response to a field in VASP, 3 runs (96 to 101 atoms): 2,702 to 3,757 s each on 16 vCPUs (AMD EPYC, Intel Xeon).", "a step, with no result, 3 runs: 2,482 to 4,158 s each on 16 vCPUs (AMD EPYC).", "r²SCAN+rVV10 elastic constants in VASP, 5 runs (96 to 101 atoms): 689 to 1,925 s each on 16 vCPUs (AMD EPYC, Intel Xeon).", "HSE06 levels in VASP, 4 runs (96 to 101 atoms): 175 to 330 s each on 16 vCPUs (AMD EPYC).", "r²SCAN optical spectrum in VASP, 4 runs (96 to 101 atoms): 396 to 922 s each on 16 vCPUs (AMD EPYC, Intel Xeon).", "r²SCAN response to a field in VASP, with no result: 6,081 s on 16 vCPUs (AMD EPYC).", "r²SCAN+rVV10 elastic constants in VASP, with no result: 1,148 s on 16 vCPUs (AMD EPYC)."]}